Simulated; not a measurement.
{"formula": "NiCr(PO4)2", "space_group": "P1", "property": "band gap", "method": {"name": "HSE06, without phonons or spin–orbit coupling", "program": "dft", "known_error": "In our tests on 44 magnetic insulators of 3d metals, HSE06 missed the measured gap, mostly an edge of absorption, by 0.7 eV on average, and was usually too wide."}, "notes": ["The least direct gap is taken within one spin.", "HSE06's band edges were sought on its k-mesh, at points where the ground state's bands lie at or near their edges, and where its own levels pointed to a narrower gap. So a place that symmetry doesn't fix is usually taken from those bands, and is only rough.", "HSE06 can hold up moments and open a false gap in a compound that is really a metal, as many with one d electron or a mixed valence are.", "Coordinates of k are in the reciprocal axes of the conventional cell.", "The remaining notes are on the crystal's structure and ground state.", "r²SCAN+U can choose the wrong magnetic order, or give one to a crystal that really has none."], "caution": "The crystal's structure or ground state is in some doubt; see the notes after the results.", "structure": {"cell": {"a": 8.225, "b": 8.237, "c": 8.291, "alpha": 61.83, "beta": 61.97, "gamma": 62.22}, "sites": [["Ni", "1a", 0, 0, 0], ["Ni", "1a", 0.2157, 0.2244, 0.2118], ["Ni", "1a", 0.7209, 0.7197, 0.7082], ["Cr", "1a", 0.3624, 0.358, 0.3541], ["Cr", "1a", 0.5088, 0.4941, 0.5003], ["Cr", "1a", 0.8606, 0.8569, 0.8542], ["P", "1a", 0.1126, 0.8074, 0.4077], ["P", "1a", 0.313, 0.6145, 0.8952], ["P", "1a", 0.4151, 0.1074, 0.8101], ["P", "1a", 0.6159, 0.9079, 0.3039], ["P", "1a", 0.8164, 0.4101, 0.1074], ["P", "1a", 0.9071, 0.3115, 0.6062], ["O", "1a", 0.0245, 0.8332, 0.2656], ["O", "1a", 0.1023, 0.749, 0.9213], ["O", "1a", 0.108, 0.3125, 0.4476], ["O", "1a", 0.1892, 0.9664, 0.343], ["O", "1a", 0.2677, 0.0107, 0.866], ["O", "1a", 0.2763, 0.604, 0.4151], ["O", "1a", 0.3268, 0.4609, 0.0927], ["O", "1a", 0.3618, 0.1891, 0.9604], ["O", "1a", 0.3699, 0.5275, 0.7414], ["O", "1a", 0.414, 0.2661, 0.6054], ["O", "1a", 0.4502, 0.7305, 0.8168], ["O", "1a", 0.456, 0.1052, 0.3091], ["O", "1a", 0.5408, 0.7417, 0.3748], ["O", "1a", 0.6074, 0.4209, 0.2707], ["O", "1a", 0.6243, 0.9672, 0.7782], ["O", "1a", 0.7227, 0.8665, 0.4371], ["O", "1a", 0.7481, 0.3434, 0.5321], ["O", "1a", 0.7526, 0.928, 0.0948], ["O", "1a", 0.7825, 0.6187, 0.9575], ["O", "1a", 0.8423, 0.4613, 0.6934], ["O", "1a", 0.8589, 0.2506, 0.0417], ["O", "1a", 0.9313, 0.101, 0.7495], ["O", "1a", 0.9612, 0.3893, 0.1831], ["O", "1a", 0.9707, 0.782, 0.6159]], "relaxed_in": "r²SCAN+U (U = 2.4 eV on Ni and 1 eV on Cr)", "starting_structure": "a calculated one from the Materials Project"}, "values": {"band_gap_eV": 0.94, "gap_type": "indirect", "valence_top_at": "zone-boundary point k = (0.5, 0.5, 0.5)", "conduction_bottom_at": "zone-boundary point k = (0, 0.5, 0.5)", "least_direct_gap_eV": 0.97, "least_direct_gap_at": "near k = (0.55, 0.4, 0.45)", "sizes_of_the_largest_moments_within_atomic_spheres_μB": {"Cr": 2.51, "Ni": 1.74, "O": 0.3}}, "ground_state": {"method": "r²SCAN+U", "program": "dft", "energy_above_hull_meV_per_atom": 120, "band_gap_eV": 0.23, "magnetic_order": "ferrimagnetic"}, "notes_on_the_results": {"notes": ["Both edges belong to the majority spin.", "The remaining notes are on the crystal's structure and ground state.", "The crystal's relaxation began in space group R3 with 36 atoms in the primitive cell, and didn't keep that symmetry."]}, "run_times": {"this_property": ["HSE06 single point with band energies, 4 runs (36 atoms, 3×3×3 k-mesh, spin-polarised): from 4.1 min (bands at 7 k-points) to 9.0 min (bands at 15 k-points) on 16 vCPUs (Intel Xeon), summing to 24 min.", "PBEsol+U single point, 6 runs (36 atoms, 8 k-points, spin-polarised): 42 to 69 s each on 4 vCPUs (Intel Xeon), summing to 5.4 min.", "PBEsol+U search for the lowest filling of the orbitals (36 atoms, 8 k-points, spin-polarised, light settings): 7.3 min on 4 vCPUs (Intel Xeon).", "Together these used 7.3 vCPU-hours."]}}